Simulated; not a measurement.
{"step": "Zn(acac)* → Zn* + acac*", "abbreviations": {"acac": "acetylacetonate, C5H7O2"}, "face": "Co(0001)", "about": "Part of a network of reactions for the thermal atomic layer deposition of Co on itself. The slab was cut from the crystal at rev-vdW-DF2's lattice (a = 2.478, c = 4.003 Å), and is 6.0 Å thick, with its lowest 50% of atoms held. It's a magnet in rev-vdW-DF2, with up to 1.7 μB on an atom, and the learned potentials that proposed its structures take no spin. In rev-vdW-DF2's tests of this slab with Cl, CO and an adatom, a finer k-mesh than the energies' moved an energy of adsorption by up to 0.02 eV (1.2%), a wider cell (where the site was the same) by 0.01 eV (0.7%), and more held layers by 0.02 eV (0.9%), where the percentages are of those energies' mean size. r²SCAN+rVV10 makes the clean slab a stronger magnet than rev-vdW-DF2 does (1.80 μB an atom against 1.67), and can stand apart on it: counted from CH₄ and H₂, it puts a C atom 0.67 eV higher, against at most 0.13 on the pure metals without spin.", "method": "Plane-wave PAW DFT in our DFT code. rev-vdW-DF2 made the structures and vibrations, from starts that learned potentials proposed, and r²SCAN+rVV10, optB88-vdW and RPBE are single points on those structures. optB88-vdW is close kin to rev-vdW-DF2, so their agreement shows little, and RPBE has no dispersion, so it binds large fragments too weakly. A star marks what is adsorbed. Each fragment is alone in its cell on a clean face, where a film that grows is crowded and rough. Energies are electronic, with no zero-point energy unless they say so. The slab is Co64, with its lowest 32 atoms held, in a cell of 0.85 nm² by 22.5 Å, with a dipole correction. Its k-mesh is 2×2 shifted for structures and 3×3 shifted for energies, which are extrapolated from a Gaussian smearing of 0.2 eV. Each energy had a search for lower electronic states. rev-vdW-DF2's also tested for a magnet, and the other methods have spin only where it found one. Wavenumbers are with the slab held still, so by the reduced mass the stretch of a bond to one of its atoms is too low, by up to about half where that atom is much the lighter. Reactants and products are each at their lowest found, and apart, from runs that aren't among those timed here. Atoms count as bonded within 1.22 times the sum of their covalent radii plus 0.1 Å, and hollows of different stacking aren't told apart.", "search": "The learned potential PET-MAD began 32 scans, and refined the lowest, which it also tried at 24 other places. Another learned potential climbed from 32 copies of the lowest tops. DFT tried 3 of the lowest paths, and a lower one may exist. Moves between sites and conformers are taken to be faster than the step. One calculator jumped between all these structures, which is the likely cause of any warning on its trajectory's energy.", "known_errors": ["Against 15 barriers of small molecules on Ru, Rh, Ir and NiAl, derived from measurements (three are those of functionals that match molecular beams, one of them RPBE), the mean absolute error was 0.41 eV (46% of the mean size) in rev-vdW-DF2, 0.50 (55%) in r²SCAN+rVV10, 0.35 (39%) in optB88-vdW and 0.16 (18%) in RPBE. On average rev-vdW-DF2 put the 7 from the gas 0.56 eV (77%) too low, the 5 splittings on the surface 0.29 eV (31%) too low and the 3 recombinations 0.28 eV (22%) too high. In rev-vdW-DF2, 29 differences between them of over 0.2 eV (0.87 on average) were 58% off, and 86% had the right sign. So rev-vdW-DF2 missed our pass mark (0.2 eV and 25%, with differences under 50% off and 85% right in sign). RPBE met it. Trends between faces are barely tested. No measured case had a halogen, a precursor or a large ligand, or was on Mo or a silicide.", "In all 26 whole reactions that were checked against tabulated enthalpies (of metal halides, carbonyls and RuO₄), all four methods put the way from the gaseous precursor to the film too far uphill, by a mean 1.6 to 1.9 eV a molecule (47% to 57% of the mean size). Their spread doesn't show this error, and how it's shared among the steps is unknown.", "A random 162 steps were searched again on PET-MAD alone, about three times as hard and from another seed. In rev-vdW-DF2 its top was over 0.1 eV lower (about 14% of a typical barrier) in 24, and that much higher in 11. Only 10 of the lower ones were converged saddles that lead to the products, and those were at most 0.5 eV lower.", "As a test of the program alone, VASP made r²SCAN+rVV10 single points on the same structures for 1099 steps of smaller fragments without spin. Its barriers differed from our DFT code's by a mean 0.004 eV (0.6% of their mean size), and by at most 0.03."], "outcome": "The top is a saddle that was converged on DFT's forces, with a negative curvature along its mode. DFT relaxations from its two sides gave the structures before and after it. Those could stop at 0.05 eV/Å, so either may be a shelf and no true minimum. The saddle's mode hardly changes the reacting Zn–O distance, so it's mainly another motion, such as a turn, a slide or an approach to the slab.", "top_above_the_reactants_eV": {"rev-vdW-DF2": 0.35, "r²SCAN+rVV10": 0.54, "optB88-vdW": 0.45, "RPBE": 1.46, "range": "1.11 eV, 159% of their mean size (0.19 eV without RPBE)"}, "reaction_energy_eV": {"rev-vdW-DF2": -0.17, "r²SCAN+rVV10": -0.12, "optB88-vdW": -0.03, "RPBE": 0.96, "range": "1.13 eV, 353% of their mean size (0.14 eV without RPBE)", "signs": "differ, but only by RPBE's"}, "rates": {"about": "By transition-state theory, at kT/h over the highest in free energy of the top and the two sides, with no tunnelling, diffusion or count of equivalent paths. Where two fragments meet, a constant is per site, and is to be multiplied by both coverages. The adsorbate's atoms vibrate harmonically on a rigid slab, with imaginary modes and those under 50 cm⁻¹ raised to that, which understates the entropy of what is loosely bound.", "°C": [200, 300, 400], "forward": {"rev-vdW-DF2_zero_point_change_to_the_top_eV": -0.08, "rev-vdW-DF2_prefactor_over_the_top_at_300_°C_per_s": "2.4e+11", "log10_rate_constant_per_s": {"rev-vdW-DF2": [8.5, 9.0, 9.4], "r²SCAN+rVV10": [6.5, 7.3, 7.9], "optB88-vdW": [7.3, 8.1, 8.6], "RPBE": [-3.4, -0.8, 1.0], "range": [11.9, 9.8, 8.4], "range_without_RPBE": [2.0, 1.7, 1.5]}}, "backward": {"rev-vdW-DF2_zero_point_change_to_the_top_eV": -0.03, "rev-vdW-DF2_prefactor_over_the_top_at_300_°C_per_s": "1.1e+13", "log10_rate_constant_per_s": {"rev-vdW-DF2": [7.8, 8.8, 9.4], "r²SCAN+rVV10": [6.3, 7.5, 8.4], "optB88-vdW": [8.1, 9.0, 9.6], "RPBE": [7.9, 8.8, 9.5], "range": [1.8, 1.5, 1.2], "range_without_RPBE": [1.8, 1.5, 1.2]}}}, "in_rev-vdW-DF2": {"apart": {"Zn(acac)*": "Zn to 3 Co; O to 1 Co", "Zn*": "Zn to 3 Co", "acac*": "C to 1 Co (×2); O to 2 Co (×2); C to 2 Co"}, "along_the_path": {"before": {"eV_against_the_top_on_the_structures_mesh": -0.16, "parting_Zn1–O7_Å": 1.97, "bonded": "Zn to 3 Co; C to 1 Co (×2); O to 3 Co"}, "top": {"eV_against_the_top_on_the_structures_mesh": 0.0, "parting_Zn1–O7_Å": 2.03, "bonded": "Zn to 3 Co; C to 1 Co (×3); O to 2 Co"}, "after": {"eV_against_the_top_on_the_structures_mesh": -0.27, "parting_Zn1–O7_Å": 3.29, "bonded": "Zn to 3 Co; C to 1 Co (×2); O to 2 Co (×2); C to 2 Co"}}, "at_the_top": {"bonds_to_the_slab_Å": {"Zn1–Co(s)": [2.39, 2.46, 2.61], "C6–Co(s)": [2.24], "C8–Co(s)": [2.18], "C10–Co(s)": [2.02], "O15–Co(s)": [2.03, 2.04]}, "own_bonds_Å": {"C2–C6": 1.51, "Zn1–O7": 2.03, "C6–O7": 1.33, "C6–C8": 1.44, "C8–C10": 1.46, "C10–C11": 1.5, "C10–O15": 1.36}, "bader_charge_e": -0.72, "bader_charges_e": {"Zn1": 0.38, "C2": 0.01, "C6": 0.59, "O7": -1.13, "C8": -0.14, "C10": 0.47, "C11": 0.03, "O15": -1.07}, "work_function_eV": {"clean": 5.21, "with_it": 4.02}, "d_band_centre_of_the_bonded_atoms_when_clean_eV": -1.39, "moment_of_the_cell_μB": {"clean": 106.89, "with_it": 105.55}, "largest_move_of_a_slab_atom_Å": 0.14, "wavenumbers_cm-1": "103i 43 61 83 101 138 157 166 194 202 226 231 263 311 360 371 440 470 523 609 821 828 875 941 980 986 992 1112 1189 1229 1266 1340 1344 1381 1402 1405 1417 1423 2899 2901 2954 2967 3010 3012 3017", "structure_Å": "Zn1 0.00 0.00 1.98; C2 -3.06 1.73 2.98; H3 -2.91 1.54 4.06; H4 -3.99 2.30 2.84; H5 -2.21 2.34 2.62; C6 -3.10 0.40 2.27; O7 -1.98 -0.33 2.29; C8 -4.37 -0.25 2.06; H9 -5.23 0.32 2.44; C10 -4.59 -1.69 2.00; C11 -5.54 -2.34 2.97; H12 -5.79 -3.36 2.64; H13 -5.07 -2.40 3.97; H14 -6.47 -1.76 3.06; O15 -3.58 -2.46 1.54; Co(s) 1.27 0.49 0.02; Co(s) -1.26 0.49 -0.07; Co(s) 0.05 -1.68 -0.02; Co(s) -3.73 0.52 0.13; Co(s) -5.00 -1.64 0.03; Co(s) -3.71 -3.86 0.07; Co(s) -2.38 -1.68 0.08"}}, "run_times": ["a search for a fragment's poses with the learned potential PET-MAD (79 atoms): 995 s on 16 vCPUs (Intel Xeon).", "a search for a step's saddles with the learned potential PET-MAD (79 atoms): 1,524 s on 16 vCPUs (Intel Xeon).", "rev-vdW-DF2 search for a saddle and its ends in our DFT code, with the learned potential PET-MAD choosing the steps, 2 runs (79 atoms): 1,124 to 1,791 s each on 16 vCPUs (AMD EPYC, Intel Xeon).", "rev-vdW-DF2 relaxation of a slab in our DFT code (64 atoms): 82 s on 16 vCPUs (Intel Xeon).", "rev-vdW-DF2 single point on a slab in our DFT code, with a search for lower electronic states, 3 runs (64 to 79 atoms): 138 to 412 s each on 16 vCPUs (Intel Xeon).", "r²SCAN+rVV10 single point on a slab in our DFT code, with a search for lower electronic states, 2 runs (64 to 79 atoms): 241 to 622 s each on 16 vCPUs (AMD EPYC, Intel Xeon).", "optB88-vdW single point on a slab in our DFT code, with a search for lower electronic states, 2 runs (64 to 79 atoms): 199 to 277 s each on 16 vCPUs (AMD EPYC, Intel Xeon).", "RPBE single point on a slab in our DFT code, with a search for lower electronic states, 2 runs (64 to 79 atoms): 116 to 124 s each on 16 vCPUs (AMD EPYC).", "searches for saddles and their ends with a learned potential, and not DFT (79 atoms): 20 s on one shared H100.", "rev-vdW-DF2 force constants of an adsorbate by finite differences in our DFT code, 3 runs (79 atoms): 563 to 2,052 s each on 16 vCPUs (AMD EPYC, Intel Xeon)."]}